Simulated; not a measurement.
{"material": "amorphous SiO₂/largely crystalline HfO₂ with an oxide layer of 75% Li and 25% Na", "family": "dipole layers between amorphous silica and largely crystalline hafnia", "design": {"dopant": "Li", "codopant": "Na", "share": 25}, "added_cations_1e14_per_cm2": {"Li": 5.44, "Na": 1.81}, "method": "Learned potentials made this structure. NEP89 quenched the two films, and PET-MAD relaxed them, and then, with every mass set to 25 u, melted the middle of the stack at 5000 K, held it at 3200 K for 4.5 ps, cooled it to 1400 K in 9 ps and then to 100 K, and relaxed it. r²SCAN at 500 eV (PAW, Γ point, dipole correction) then relaxed it for up to 12 steps, towards 0.12 eV/Å. Atoms tagged 0 stayed where the potentials put them, and those tagged 2 moved as one body. The undoped stacks' and crystalline oxides' values were calculated beforehand in the DFT code, with the same PAW files. A threshold shift is the vacuum step of a blank, which is the same stack with a layer of HfO₂, less this stack's.", "check_against_measurements": "This method missed its check: for six elements, differences between mean shifts were 0.32 V off, where 0.25 was allowed and predicting no change gives 0.44. That supports a large change's direction, and not its size. The other quantities are unchecked. No measured shift was compared for Li. No measured shift was compared for Na.", "limits": "There is no silicon channel, gate metal or fixed charge, and the layer was put at the interface by hand. The potentials have no explicit long-range electrostatics. PET-MAD's energies favour large dipoles more than r²SCAN's do, so it probably exaggerates differences between layers. The slab's free faces can set its gap. The melt's height is fixed by an assumed volume for each oxide, which the added thickness mostly repeats.", "note": "This is one small glass. Its step scatters from glass to glass by 0.6 to 1.2 V, depending on the layer, so only the mean of many is a prediction. A state's shares are as the DFT code divides it among the atoms, and another division would give other shares.", "zero_of_the_shifts": "The blank only adds HfO₂ to HfO₂, which should shift nothing, yet its vacuum step lies 0.26 ± 0.05 V from that of the stack with no layer, for an unknown cause. So the zero of these shifts is unsure by about that much, and those from the blank were mostly more negative than the measured ones.", "threshold_shift_of_all_cells_V": {"mean": -1.028, "standard_error": 0.078, "cells": 127, "mean_from_the_stack_with_no_layer": -0.762}, "r2SCAN": {"vacuum_step_hafnia_less_silica_eV": -2.396, "slab_gap_eV": 2.091, "highest_filled_state_shares": {"Si": 0.05, "O": 0.93, "Hf": 0.0, "Na": 0.0, "Li": 0.02}, "lowest_empty_state_shares": {"Si": 0.0, "O": 0.47, "Hf": 0.53, "Na": 0.0, "Li": 0.0}, "threshold_shift_V": 0.612, "largest_force_left_eV_per_angstrom": 0.056, "dopants": {"Li": {"effective_coordination_number": 2.61, "oxygen_bond_angstrom": 1.921, "share_of_its_oxygens_on_Si": 0.71, "share_of_its_oxygens_on_Hf": 0.59}, "Na": {"effective_coordination_number": 4.02, "oxygen_bond_angstrom": 2.419, "share_of_its_oxygens_on_Si": 0.4, "share_of_its_oxygens_on_Hf": 0.7}}, "Si_O_Si_bridges": 39, "oxygens_on_one_Si": 18, "O_O_bonds": 0}, "structure_from_the_learned_potentials": {"cell_angstrom": [10.5, 10.5, 28.0], "elements": "Si Si Si O O Si O Si O O O O O Si O Si O Si O O O Si O O Si O O O O O Si Si Si O Si Si O Si O O O O Si O Si O O O O O Si Si O O O Si Si O O O Si O O Si O O O O O O O O O O Hf O Hf Hf Hf O O Hf O O O O O O Hf Hf O Hf Hf O O Hf Hf O O Hf Hf Hf O O O Hf O Hf O Hf Hf O O O O O Hf O O Hf O O O O O O O O O O Hf O O O O O Hf O O Hf O O O Hf O Na O Li Li Li Li Na Li O O Li", "tags": "011111111000010101011101111100100011001111100111110000000001000010010111211122221121122112212122121221212111221211121122111121211211222121222221111111111111", "positions_angstrom": [[6.223, 4.49, 6.722], [6.033, 4.762, 9.636], [6.261, 3.537, 12.464], [2.155, 3.55, 12.901], [1.187, 9.818, 13.379], [0.796, 4.172, 13.275], [0.945, 4.97, 9.603], [1.23, 5.781, 10.98], [0.282, 5.311, 12.196], [4.187, 0.811, 6.071], [7.568, 8.087, 6.173], [6.368, 3.982, 8.249], [7.666, 4.291, 5.974], [5.683, 0.503, 14.803], [9.73, 7.758, 7.654], [1.742, 0.083, 12.086], [4.166, 2.169, 8.265], [6.848, 5.341, 14.893], [9.373, 4.705, 7.908], [4.98, 2.561, 12.717], [3.53, 8.364, 17.402], [1.604, 4.75, 16.068], [4.89, 8.663, 6.526], [9.813, 1.425, 16.006], [4.547, 1.066, 12.23], [7.127, 5.893, 9.983], [7.522, 8.233, 11.229], [4.651, 0.853, 10.645], [3.679, 10.112, 8.364], [10.27, 10.38, 7.381], [7.733, 0.472, 9.041], [9.988, 9.17, 8.395], [6.169, 7.696, 6.982], [6.127, 0.39, 8.546], [6.633, 7.461, 10.191], [3.888, 6.496, 10.276], [9.416, 6.224, 5.624], [9.2, 7.764, 6.119], [9.528, 3.272, 10.134], [0.781, 4.978, 14.702], [5.484, 0.068, 13.182], [0.798, 7.352, 10.873], [1.833, 8.375, 10.119], [8.571, 9.499, 9.072], [10.389, 3.931, 8.92], [5.122, 7.322, 10.897], [8.371, 1.579, 8.155], [6.144, 3.75, 10.871], [2.987, 7.505, 9.392], [10.056, 3.109, 13.31], [9.216, 4.729, 6.278], [3.746, 9.859, 6.744], [6.428, 7.874, 8.605], [5.076, 3.48, 6.116], [2.205, 9.547, 6.204], [0.645, 10.102, 6.048], [0.906, 2.618, 6.379], [0.977, 9.071, 9.015], [0.717, 1.18, 5.576], [4.536, 5.308, 9.393], [3.995, 2.358, 6.645], [5.842, 6.102, 6.683], [2.51, 2.918, 6.253], [4.596, 0.791, 9.027], [3.008, 0.952, 12.65], [0.59, 2.769, 7.999], [10.373, 3.712, 5.702], [7.071, 1.249, 14.998], [10.183, 8.895, 5.353], [2.437, 9.462, 11.133], [6.139, 4.816, 13.486], [2.832, 5.816, 11.311], [9.643, 4.506, 20.825], [7.856, 0.836, 10.691], [4.299, 2.634, 16.769], [5.461, 3.864, 18.049], [0.894, 0.371, 21.118], [6.143, 8.279, 22.215], [2.639, 3.033, 22.217], [6.143, 9.753, 20.826], [0.596, 0.936, 11.345], [9.537, 0.894, 17.942], [6.143, 1.781, 20.632], [0.755, 0.587, 18.877], [9.343, 6.515, 17.273], [4.391, 1.736, 22.59], [0.893, 1.741, 22.59], [1.277, 8.512, 18.665], [10.463, 10.243, 14.817], [9.643, 3.035, 22.217], [2.644, 9.756, 20.831], [9.72, 4.838, 18.237], [6.14, 3.031, 22.217], [9.229, 0.696, 13.454], [0.893, 6.989, 22.591], [9.646, 8.284, 22.219], [6.141, 9.997, 17.964], [2.643, 1.783, 20.632], [1.925, 6.248, 16.62], [4.393, 0.369, 21.117], [4.391, 5.618, 21.11], [8.412, 7.855, 16.254], [6.146, 7.029, 20.628], [4.265, 6.002, 18.955], [7.889, 1.736, 22.588], [9.344, 1.857, 11.609], [9.859, 8.378, 14.988], [2.43, 10.08, 17.911], [7.894, 6.986, 22.584], [0.892, 5.622, 21.114], [6.018, 5.955, 18.086], [0.889, 4.183, 22.644], [4.464, 1.537, 15.122], [2.998, 3.926, 15.949], [8.784, 2.872, 18.177], [4.391, 4.177, 22.638], [8.603, 2.408, 14.63], [6.025, 1.524, 17.475], [9.649, 1.785, 20.633], [2.644, 8.282, 22.217], [4.494, 10.299, 18.935], [5.68, 9.771, 15.897], [5.772, 5.687, 16.103], [7.715, 0.57, 19.007], [7.891, 4.179, 22.639], [7.696, 5.128, 18.944], [9.645, 9.756, 20.83], [6.616, 7.906, 17.596], [7.652, 2.784, 12.735], [6.142, 4.503, 20.825], [2.482, 6.982, 18.435], [8.82, 9.624, 17.224], [4.394, 6.984, 22.584], [2.642, 7.033, 20.63], [9.654, 7.035, 20.631], [3.014, 1.581, 17.648], [7.892, 5.618, 21.112], [0.895, 5.577, 19.064], [2.64, 4.505, 20.828], [7.893, 0.368, 21.117], [4.395, 9.426, 22.642], [7.892, 9.428, 22.643], [0.895, 9.431, 22.647], [6.875, 2.707, 18.831], [0.57, 3.949, 17.063], [9.135, 7.227, 12.496], [7.838, 4.144, 15.382], [7.237, 9.913, 11.852], [3.359, 2.76, 13.86], [10.034, 8.28, 19.185], [1.172, 7.879, 15.842], [1.886, 3.009, 18.914], [8.058, 3.182, 8.66], [1.418, 9.97, 16.219], [7.606, 6.771, 14.712], [4.856, 8.038, 16.099]]}, "structure_after_r2SCAN": {"cell_angstrom": [10.5, 10.5, 28.0], "elements": "Si Si Si O O Si O Si O O O O O Si O Si O Si O O O Si O O Si O O O O O Si Si Si O Si Si O Si O O O O Si O Si O O O O O Si Si O O O Si Si O O O Si O O Si O O O O O O O O O O Hf O Hf Hf Hf O O Hf O O O O O O Hf Hf O Hf Hf O O Hf Hf O O Hf Hf Hf O O O Hf O Hf O Hf Hf O O O O O Hf O O Hf O O O O O O O O O O Hf O O O O O Hf O O Hf O O O Hf O Na O Li Li Li Li Na Li O O Li", "tags": "011111111000010101011101111100100011001111100111110000000001000010010111211122221121122112212122121221212111221211121122111121211211222121222221111111111111", "positions_angstrom": [[6.223, 4.49, 6.722], [5.939, 4.714, 9.634], [6.012, 3.376, 12.406], [1.905, 3.477, 12.8], [0.897, 9.725, 13.384], [0.529, 4.068, 13.165], [0.984, 4.925, 9.576], [1.163, 5.722, 10.97], [0.092, 5.225, 12.077], [4.187, 0.811, 6.071], [7.568, 8.087, 6.173], [6.368, 3.982, 8.249], [7.666, 4.291, 5.974], [5.328, 0.333, 14.796], [9.73, 7.758, 7.654], [1.524, -0.046, 12.099], [4.166, 2.169, 8.265], [6.419, 5.104, 14.868], [9.373, 4.705, 7.908], [4.757, 2.391, 12.677], [3.024, 8.03, 17.412], [1.047, 4.524, 15.982], [4.89, 8.663, 6.526], [9.407, 1.125, 15.976], [4.334, 0.894, 12.205], [7.016, 5.841, 10.041], [7.463, 8.201, 11.223], [4.532, 0.741, 10.635], [3.679, 10.112, 8.364], [10.27, 10.38, 7.381], [7.716, 0.453, 9.036], [9.988, 9.17, 8.395], [6.169, 7.696, 6.982], [6.127, 0.39, 8.546], [6.563, 7.434, 10.188], [3.815, 6.459, 10.289], [9.416, 6.224, 5.624], [9.2, 7.764, 6.119], [9.506, 3.276, 10.132], [0.444, 4.921, 14.552], [5.21, -0.108, 13.185], [0.685, 7.276, 10.824], [1.752, 8.299, 10.121], [8.571, 9.499, 9.072], [10.389, 3.931, 8.92], [5.046, 7.306, 10.88], [8.395, 1.571, 8.202], [5.96, 3.641, 10.823], [2.912, 7.45, 9.394], [9.822, 2.969, 13.284], [9.216, 4.729, 6.278], [3.746, 9.859, 6.744], [6.428, 7.874, 8.605], [5.076, 3.48, 6.116], [2.205, 9.547, 6.204], [0.645, 10.102, 6.048], [0.906, 2.618, 6.379], [0.977, 9.071, 9.015], [0.717, 1.18, 5.576], [4.448, 5.274, 9.389], [3.995, 2.358, 6.645], [5.842, 6.102, 6.683], [2.51, 2.918, 6.253], [4.596, 0.791, 9.027], [2.782, 0.851, 12.622], [0.59, 2.769, 7.999], [10.373, 3.712, 5.702], [6.708, 1.11, 15.025], [10.183, 8.895, 5.353], [2.298, 9.328, 11.222], [5.789, 4.624, 13.431], [2.754, 5.816, 11.357], [9.002, 4.088, 20.747], [7.746, 0.786, 10.687], [3.707, 2.33, 16.732], [4.879, 3.534, 17.998], [0.253, -0.047, 21.04], [5.502, 7.862, 22.137], [1.998, 2.615, 22.14], [5.502, 9.336, 20.748], [0.398, 0.8, 11.321], [8.941, 0.602, 17.878], [5.502, 1.363, 20.555], [0.147, 0.247, 18.805], [8.796, 6.347, 17.268], [3.75, 1.318, 22.512], [0.252, 1.324, 22.512], [0.687, 8.169, 18.63], [10.045, 9.999, 14.742], [9.002, 2.617, 22.14], [2.003, 9.338, 20.754], [9.084, 4.558, 18.061], [5.499, 2.614, 22.139], [8.893, 0.554, 13.382], [0.252, 6.572, 22.513], [9.005, 7.866, 22.141], [5.531, 9.662, 17.93], [2.002, 1.366, 20.554], [1.338, 5.989, 16.603], [3.752, -0.048, 21.039], [3.75, 5.2, 21.033], [7.882, 7.649, 16.169], [5.505, 6.612, 20.55], [3.653, 5.607, 18.896], [7.248, 1.319, 22.511], [9.213, 1.825, 11.536], [9.331, 8.159, 14.864], [1.852, 9.737, 17.881], [7.253, 6.569, 22.506], [0.251, 5.205, 21.037], [5.418, 5.668, 18.029], [0.248, 3.766, 22.566], [4.08, 1.353, 15.063], [2.408, 3.653, 15.982], [8.157, 2.553, 18.095], [3.75, 3.76, 22.561], [8.283, 2.221, 14.583], [5.388, 1.184, 17.462], [9.008, 1.368, 20.556], [2.003, 7.864, 22.139], [3.866, 9.985, 18.9], [5.242, 9.548, 15.83], [5.3, 5.318, 16.061], [7.1, 0.204, 18.944], [7.25, 3.761, 22.562], [7.092, 4.844, 18.863], [9.004, 9.338, 20.753], [6.053, 7.612, 17.546], [7.423, 2.675, 12.708], [5.501, 4.085, 20.747], [1.911, 6.659, 18.39], [8.239, 9.387, 17.122], [3.753, 6.567, 22.506], [2.001, 6.615, 20.553], [9.012, 6.618, 20.554], [2.409, 1.228, 17.542], [7.251, 5.2, 21.035], [0.264, 5.147, 18.969], [1.999, 4.088, 20.751], [7.252, -0.05, 21.04], [3.754, 9.008, 22.564], [7.25, 9.01, 22.565], [0.254, 9.014, 22.57], [6.255, 2.36, 18.782], [-0.135, 3.723, 16.789], [9.013, 7.068, 12.382], [7.509, 3.983, 15.346], [7.334, 9.878, 11.925], [3.062, 2.562, 13.705], [9.408, 7.795, 19.027], [0.594, 7.559, 15.753], [1.202, 2.605, 18.799], [8.045, 3.19, 8.61], [0.933, 9.557, 16.162], [7.044, 6.586, 14.701], [4.283, 7.843, 15.962]]}, "run_times": ["melt and quench of 2 cells with the learned potential PET-MAD, 64 runs (156 atoms): 2,222 to 4,991 s each on 4 vCPUs (AMD EPYC, Intel Xeon).", "r²SCAN relaxation, 127 runs (156 atoms): 95 to 758 s each on 16 vCPUs (AMD EPYC, Intel Xeon).", "HSE06 single point, 4 runs (156 atoms): 324 to 595 s each on 16 vCPUs (AMD EPYC, Intel Xeon)."]}